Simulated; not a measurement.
{"formula": "Sr6PdPt2", "space_group": "P-31m", "property": "optical response and colour of a metal", "method": {"name": "r²SCAN", "program": "dft", "known_error": "In our tests on 21 metals, its reflectance near 633 nm missed the measured one by 4 percentage points in the median, but by 19 to 28 in copper, TiN and AuAl₂, and in an earlier test by 38 in VN."}, "notes": ["The spectrum is that of independent particles, without local fields or spin–orbit coupling. The free electrons' damping isn't calculated, but taken as 0.1 eV. The transitions between bands are smeared by 0.1 eV, and their lifetimes, which would smooth peaks and dips, are left out.", "A reflectance is a flat surface's at normal incidence, and the colour is that of its mirror reflection in daylight. They and ε are means over polarisations. The film is free-standing and has that mean ε, and the sunlight is AM1.5G. The sphere is far smaller than the wavelength, and a value for a range is a mean over photon energy.", "The lowest plasmon is taken as the first energy at which ε₁ rises through zero with an ε₂ under 2, or under 5 if that zero is sharp. The strongest peak of energy loss can lie far higher."], "values": {"unscreened_plasma_energy_of_free_electrons_eV": 2.17, "least_unscreened_plasma_energy_over_polarisations_eV": 1.65, "polarisation_of_plasmon_and_onset": "across c", "lowest_plasmon_eV": 6.26, "interband_onset_eV": null, "reflectance_percent": {"450 nm": 33, "550 nm": 53, "633 nm": 59, "650 nm": 59}, "permittivity_at_633_nm": {"ε1": -6.3, "ε2": 8.8}, "interband_ε2": {"0.5 eV": 29, "0.75 eV": 28, "1 eV": 28, "1.25 eV": 21, "1.5 eV": 16, "2 eV": 8.0, "3 eV": 4.7, "5 eV": 2.8}, "plasmonic_quality_−ε1/ε2_at_633_nm": 0.71, "colour_CIELAB": {"L*": 77, "a*": 1, "b*": 22, "C*": 22}, "sunlight_absorbed_by_an_opaque_piece_percent": 47, "daylight_through_a_10_nm_film_percent": 55, "width_of_hyperbolic_range_eV": 0.0, "absorption_of_a_small_sphere_in_water_um2_per_um3": {"400 to 700 nm": 39, "700 to 1350 nm": 8.0}, "mean_interband_ε2_from_800_to_2500_nm": 24}, "structure": {"cell": {"a": 7.427, "c": 7.125}, "sites": [["Sr", "6k", 0.3348, 0, 0.2587], ["Pd", "1a", 0, 0, 0], ["Pt", "2d", "1/3", "2/3", 0.5]], "relaxed_in": "r²SCAN", "starting_structure": "a calculated one from the Alexandria database"}, "ground_state": {"method": "r²SCAN", "program": "dft", "energy_above_hull_meV_per_atom": 38, "magnetic_order": "none"}, "notes_on_the_results": {"notes": ["The free electrons' plasma energy is 2.17 eV (2.4 across c and 1.6 along c). The plasmon is given for light polarised across c, where the crystal conducts best. That polarisation's ε₁ first rises through zero at 0.61 eV, but with an ε₂ of 22 that is too damped to count as a plasmon. The lowest zero that is sharp, or has little loss, is the plasmon at 6.26 eV. By axis, the lowest plasmons are: 6.26 eV (a zero at 0.61 eV is too damped) across c and 6.11 eV (a zero at 0.20 eV is too damped) along c.", "For light polarised across c, the ε₂ of the transitions between bands is already over 1 at 0.3 eV, the lowest energy that is looked at, so no onset is given. A clear window, in which it stays under 1 just above the plasmon, is looked for only where the plasmon lies under 5 eV.", "At 633 nm, depending on the polarisation, it reflects 57% across c and 64% along c, a contrast of 7 points.", "Between 0.5 and 5 eV, a small sphere of it in water absorbs with its most prominent peak at 2.40 eV, where its cross-section for each volume is 57 μm² per μm³ and ε is −3.5 + 3.9i for the polarisation that absorbs most. By 5 eV that cross-section has risen further, to 90. The sphere's plasmon needs ε₁ near −3.5 and a small ε₂.", "From 3.93 eV to 4.67 eV, ε₁ is negative for one polarisation and positive for another, and that is the widest of several such stretches. But to count as hyperbolic it has to be larger in size than ε₂ in both, and no such range is 0.05 eV wide. Within that stretch it comes nearest at 4.28 eV, where ε is −0.90 + 4.5i across c and 0.90 + 4.3i along c."]}, "run_times": {"this_property": ["r²SCAN single point with independent-particle optics (9 atoms, 6×6×6 k-mesh, 193 bands, k·p interpolation between the k-points): 1.9 min on 4 vCPUs (AMD EPYC)."]}}